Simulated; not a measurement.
{"formula": "Hf3O", "space_group": "R-3c", "property": "plasma frequency and Fermi velocity", "method": {"name": "r²SCAN", "program": "The DFT code and BoltzTraP2 26.3.1", "known_error": "In our tests on 28 metals, its plasma frequencies missed the measured ones by 13% in the median and were mostly too high, most of all in the magnets Fe and FeSn, at 1.7 and 2.6 times the measured."}, "notes": ["BoltzTraP2 interpolated the bands from 1156 irreducible k-points. The sums over the Fermi surface are at 300 K, without spin–orbit coupling. The plasma frequency is Drude's, unscreened. All electrons are taken to have one mean free path λ, which isn't calculated. Correlations that make electrons heavier are left out."], "values": {"plasma_frequency_eV": 2.17, "rms_fermi_velocity_1e5_m_per_s": 3.58, "resistivity_times_mean_free_path_1e-16_ohm_m2": 38.4, "lowest_plasma_frequency_eV": 1.79, "highest_plasma_frequency_eV": 2.78, "resistivity_times_mean_free_path_along_best_axis_1e-16_ohm_m2": 23.3, "resistivity_times_mean_free_path_along_worst_axis_1e-16_ohm_m2": 56.9}, "structure": {"cell": {"a": 5.573, "c": 15.294}, "sites": [["Hf", "18e", 0.3381, 0, 0.25], ["O", "6b", 0, 0, 0]], "relaxed_in": "r²SCAN", "starting_structure": "a calculated one from the Alexandria database"}, "ground_state": {"method": "r²SCAN", "program": "dft", "energy_above_hull_meV_per_atom": 6, "magnetic_order": "none"}, "notes_on_the_results": {"notes": ["The plasma frequency is 1.79 eV in the ab plane and 2.78 along c, with a root mean square of 2.17. On their own k-mesh, these sums have 0.24 states per eV and atom at the Fermi level.", "The resistivity times λ is 56.9 × 10⁻¹⁶ Ω m² in the ab plane and 23.3 along c, with a harmonic mean of 38.4."]}, "run_times": {"this_property": ["r²SCAN single point with band energies (8 atoms, 7×7×7 k-mesh, bands at 72 k-points): 16 s on 4 vCPUs (AMD EPYC).", "r²SCAN single point with band energies, 6 runs (8 atoms, 7×7×7 k-mesh): from 10 s (bands at 189 k-points) to 35 s (bands at 1,156 k-points) on 16 vCPUs, summing to 1.8 min.", "BoltzTraP2, band interpolation and Boltzmann transport, 4 runs (8 atoms): from 2 s (4 bands, 72 irreducible k-points) to 8 s (7 bands, 1,156 irreducible k-points) on 4 vCPUs (Intel Xeon), summing to 17 s.", "Together these used 30 vCPU-minutes."]}}